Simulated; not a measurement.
{"series": "A film of polar (Pca2₁) Hf₀.₅Zr₀.₅O₂ (001), 8 cation planes thick, at −1% strain, between two like electrodes", "what_changes": "both electrodes", "about": "These values are gathered from the members' own records, and the series may have further members that aren't given here. A pair of members is compared in the methods that have both. The methods disagree on it if two put it in opposite orders, each by more than any stated margin, and it's otherwise too close to tell if one is within that margin. Signs are counted likewise. A percentage is null where the mean size is within the margin. Agreement between methods doesn't show that they're right.", "quantities": [{"quantity": "the electron barrier at the top electrode, with the polarisation pointing towards it, with HSE06's band edges, in eV", "methods_and_checks": ["Each is a shorted, periodic stack at 0 K, relaxed in r²SCAN+rVV10 in VASP from one domain, with interfaces that the learned potential PET-MAD proposed. The other methods are single points on that structure. The electrodes are strained onto the film, by amounts and in cells that can differ between members. An alloy is one ordered arrangement. A stack with an electrode of pure Fe, Co or Ni has collinear spin, and any other has no spin, even if it's magnetic. A barrier is the distance from the Fermi level to the film's band edge, extrapolated to its outermost cations along the straight line of the electrostatic potential at its middle's atoms, whose slope is the field. In a polar (001) fluorite that line is fitted with a tail from each face, which falls to 31% a plane, so its field is the one that the middle would have without the faces' distortions. The values with HSE06's edges are r²SCAN+rVV10's, moved by HSE06's shift of the edge in the film's bulk, so for one bulk their changes are r²SCAN+rVV10's own. These ideal interfaces miss our marks against measured ones, which are rough, oxidised and full of defects. Our 52 barriers with HSE06's edges are a mean of 0.6 eV (28%) off, counting three that we couldn't calculate as wholly wrong, and their changes between electrodes 0.47 eV (94%), with 71% of signs right. In GaN the Fermi level always came out too near the valence band, by up to 1.2 eV. In our own tests, HSE06 in the whole stack differed from its edges alone by a mean of 0.15 eV, and by up to 0.7 (25%). An electrode twice as thick moved two stacks' barriers by up to 0.07 eV (3%), and Quantum ESPRESSO matched VASP's PBEsol barriers to a mean of 0.01 eV (under 1%). Faces of nearly the same energy can have very different barriers, and the search can miss a lower one. Between HfO₂, Hf₀.₅Zr₀.₅O₂ and ZrO₂ on one electrode, beyond the usual shift between those films, 30% of the barriers differed by over 0.25 eV (14% of their mean), and the worst by 2.5 eV, which can reverse the change on switching. So such a difference may come from the face that was found, and not from the film or electrode."], "members": [{"member": "Mo(110)", "note": "Its cell has 78 Å², with an electrode strained by up to 2%.", "HSE06's edges on r²SCAN+rVV10's line-up": 2.44}, {"member": "Ti-ended TiN(111)", "note": "Its cell has 78 Å², with an electrode strained by up to 0%.", "HSE06's edges on r²SCAN+rVV10's line-up": 1.42}, {"member": "W(110)", "note": "Its cell has 78 Å², with an electrode strained by up to 1%.", "HSE06's edges on r²SCAN+rVV10's line-up": 2.45}]}, {"quantity": "the electron barrier at the top electrode, with the polarisation pointing towards it, in eV", "methods_and_checks": ["Each is a shorted, periodic stack at 0 K, relaxed in r²SCAN+rVV10 in VASP from one domain, with interfaces that the learned potential PET-MAD proposed. The other methods are single points on that structure. The electrodes are strained onto the film, by amounts and in cells that can differ between members. An alloy is one ordered arrangement. A stack with an electrode of pure Fe, Co or Ni has collinear spin, and any other has no spin, even if it's magnetic. A barrier is the distance from the Fermi level to the film's band edge, extrapolated to its outermost cations along the straight line of the electrostatic potential at its middle's atoms, whose slope is the field. In a polar (001) fluorite that line is fitted with a tail from each face, which falls to 31% a plane, so its field is the one that the middle would have without the faces' distortions. These ideal interfaces miss our marks against measured ones, which are rough, oxidised and full of defects. Our 52 barriers with HSE06's edges are a mean of 0.6 eV (28%) off, counting three that we couldn't calculate as wholly wrong, and their changes between electrodes 0.47 eV (94%), with 71% of signs right. In GaN the Fermi level always came out too near the valence band, by up to 1.2 eV. In our own tests, HSE06 in the whole stack differed from its edges alone by a mean of 0.15 eV, and by up to 0.7 (25%). An electrode twice as thick moved two stacks' barriers by up to 0.07 eV (3%), and Quantum ESPRESSO matched VASP's PBEsol barriers to a mean of 0.01 eV (under 1%). Faces of nearly the same energy can have very different barriers, and the search can miss a lower one. Between HfO₂, Hf₀.₅Zr₀.₅O₂ and ZrO₂ on one electrode, beyond the usual shift between those films, 30% of the barriers differed by over 0.25 eV (14% of their mean), and the worst by 2.5 eV, which can reverse the change on switching. So such a difference may come from the face that was found, and not from the film or electrode."], "members": [{"member": "Mo(110)", "note": "Its cell has 78 Å², with an electrode strained by up to 2%.", "r²SCAN+rVV10": 2.02, "PBEsol": 1.76, "LDA": 1.7, "RPBE": 1.82, "TASK": 2.37}, {"member": "Ti-ended TiN(111)", "note": "Its cell has 78 Å², with an electrode strained by up to 0%.", "r²SCAN+rVV10": 1.0, "PBEsol": 0.87, "LDA": 0.83, "RPBE": 0.9, "TASK": 1.21}, {"member": "W(110)", "note": "Its cell has 78 Å², with an electrode strained by up to 1%.", "r²SCAN+rVV10": 2.03, "PBEsol": 1.73, "LDA": 1.67, "RPBE": 1.81, "TASK": 2.39}], "agreement": {"margin": 0.05, "all methods": {"on_each_member's_sign": {"agree": 3, "disagree": 0}, "on_each_pair's_order": {"agree": 2, "disagree": 0, "too_close_to_tell": 1}}, "PBEsol against r²SCAN+rVV10": {"on_each_member's_sign": {"agree": 3, "disagree": 0}, "on_each_pair's_order": {"agree": 2, "disagree": 0, "too_close_to_tell": 1}, "mean_difference": -0.23, "mean_absolute_difference_as_percent_of_the_mean_size": 13.7, "mean_absolute_difference_in_changes_between_members_as_percent_of_their_mean_size": 16.5}, "LDA against r²SCAN+rVV10": {"on_each_member's_sign": {"agree": 3, "disagree": 0}, "on_each_pair's_order": {"agree": 2, "disagree": 0, "too_close_to_tell": 1}, "mean_difference": -0.283, "mean_absolute_difference_as_percent_of_the_mean_size": 16.8, "mean_absolute_difference_in_changes_between_members_as_percent_of_their_mean_size": 18.4}, "RPBE against r²SCAN+rVV10": {"on_each_member's_sign": {"agree": 3, "disagree": 0}, "on_each_pair's_order": {"agree": 2, "disagree": 0, "too_close_to_tell": 1}, "mean_difference": -0.173, "mean_absolute_difference_as_percent_of_the_mean_size": 10.3, "mean_absolute_difference_in_changes_between_members_as_percent_of_their_mean_size": 11.7}, "TASK against r²SCAN+rVV10": {"on_each_member's_sign": {"agree": 3, "disagree": 0}, "on_each_pair's_order": {"agree": 2, "disagree": 0, "too_close_to_tell": 1}, "mean_difference": 0.307, "mean_absolute_difference_as_percent_of_the_mean_size": 18.2, "mean_absolute_difference_in_changes_between_members_as_percent_of_their_mean_size": 14.6}}}, {"quantity": "the electron barrier at the top electrode, with the polarisation pointing away from it, with HSE06's band edges, in eV", "methods_and_checks": ["Each is a shorted, periodic stack at 0 K, relaxed in r²SCAN+rVV10 in VASP from one domain, with interfaces that the learned potential PET-MAD proposed. The other methods are single points on that structure. The electrodes are strained onto the film, by amounts and in cells that can differ between members. An alloy is one ordered arrangement. A stack with an electrode of pure Fe, Co or Ni has collinear spin, and any other has no spin, even if it's magnetic. A barrier is the distance from the Fermi level to the film's band edge, extrapolated to its outermost cations along the straight line of the electrostatic potential at its middle's atoms, whose slope is the field. In a polar (001) fluorite that line is fitted with a tail from each face, which falls to 31% a plane, so its field is the one that the middle would have without the faces' distortions. The values with HSE06's edges are r²SCAN+rVV10's, moved by HSE06's shift of the edge in the film's bulk, so for one bulk their changes are r²SCAN+rVV10's own. These ideal interfaces miss our marks against measured ones, which are rough, oxidised and full of defects. Our 52 barriers with HSE06's edges are a mean of 0.6 eV (28%) off, counting three that we couldn't calculate as wholly wrong, and their changes between electrodes 0.47 eV (94%), with 71% of signs right. In GaN the Fermi level always came out too near the valence band, by up to 1.2 eV. In our own tests, HSE06 in the whole stack differed from its edges alone by a mean of 0.15 eV, and by up to 0.7 (25%). An electrode twice as thick moved two stacks' barriers by up to 0.07 eV (3%), and Quantum ESPRESSO matched VASP's PBEsol barriers to a mean of 0.01 eV (under 1%). Faces of nearly the same energy can have very different barriers, and the search can miss a lower one. Between HfO₂, Hf₀.₅Zr₀.₅O₂ and ZrO₂ on one electrode, beyond the usual shift between those films, 30% of the barriers differed by over 0.25 eV (14% of their mean), and the worst by 2.5 eV, which can reverse the change on switching. So such a difference may come from the face that was found, and not from the film or electrode."], "members": [{"member": "Mo(110)", "note": "Its cell has 78 Å², with an electrode strained by up to 2%.", "HSE06's edges on r²SCAN+rVV10's line-up": 2.27}, {"member": "Ti-ended TiN(111)", "note": "Its cell has 78 Å², with an electrode strained by up to 0%.", "HSE06's edges on r²SCAN+rVV10's line-up": 1.41}, {"member": "W(110)", "note": "Its cell has 78 Å², with an electrode strained by up to 1%.", "HSE06's edges on r²SCAN+rVV10's line-up": 2.05}]}, {"quantity": "the electron barrier at the top electrode, with the polarisation pointing away from it, in eV", "methods_and_checks": ["Each is a shorted, periodic stack at 0 K, relaxed in r²SCAN+rVV10 in VASP from one domain, with interfaces that the learned potential PET-MAD proposed. The other methods are single points on that structure. The electrodes are strained onto the film, by amounts and in cells that can differ between members. An alloy is one ordered arrangement. A stack with an electrode of pure Fe, Co or Ni has collinear spin, and any other has no spin, even if it's magnetic. A barrier is the distance from the Fermi level to the film's band edge, extrapolated to its outermost cations along the straight line of the electrostatic potential at its middle's atoms, whose slope is the field. In a polar (001) fluorite that line is fitted with a tail from each face, which falls to 31% a plane, so its field is the one that the middle would have without the faces' distortions. These ideal interfaces miss our marks against measured ones, which are rough, oxidised and full of defects. Our 52 barriers with HSE06's edges are a mean of 0.6 eV (28%) off, counting three that we couldn't calculate as wholly wrong, and their changes between electrodes 0.47 eV (94%), with 71% of signs right. In GaN the Fermi level always came out too near the valence band, by up to 1.2 eV. In our own tests, HSE06 in the whole stack differed from its edges alone by a mean of 0.15 eV, and by up to 0.7 (25%). An electrode twice as thick moved two stacks' barriers by up to 0.07 eV (3%), and Quantum ESPRESSO matched VASP's PBEsol barriers to a mean of 0.01 eV (under 1%). Faces of nearly the same energy can have very different barriers, and the search can miss a lower one. Between HfO₂, Hf₀.₅Zr₀.₅O₂ and ZrO₂ on one electrode, beyond the usual shift between those films, 30% of the barriers differed by over 0.25 eV (14% of their mean), and the worst by 2.5 eV, which can reverse the change on switching. So such a difference may come from the face that was found, and not from the film or electrode."], "members": [{"member": "Mo(110)", "note": "Its cell has 78 Å², with an electrode strained by up to 2%.", "r²SCAN+rVV10": 1.85, "PBEsol": 1.58, "LDA": 1.52, "RPBE": 1.65, "TASK": 2.2}, {"member": "Ti-ended TiN(111)", "note": "Its cell has 78 Å², with an electrode strained by up to 0%.", "r²SCAN+rVV10": 1.0, "PBEsol": 0.82, "LDA": 0.78, "RPBE": 0.87, "TASK": 1.24}, {"member": "W(110)", "note": "Its cell has 78 Å², with an electrode strained by up to 1%.", "r²SCAN+rVV10": 1.63, "PBEsol": 1.36, "LDA": 1.31, "RPBE": 1.43, "TASK": 1.95}], "agreement": {"margin": 0.05, "all methods": {"on_each_member's_sign": {"agree": 3, "disagree": 0}, "on_each_pair's_order": {"agree": 3, "disagree": 0}}, "PBEsol against r²SCAN+rVV10": {"on_each_member's_sign": {"agree": 3, "disagree": 0}, "on_each_pair's_order": {"agree": 3, "disagree": 0}, "mean_difference": -0.24, "mean_absolute_difference_as_percent_of_the_mean_size": 16.1, "mean_absolute_difference_in_changes_between_members_as_percent_of_their_mean_size": 10.6}, "LDA against r²SCAN+rVV10": {"on_each_member's_sign": {"agree": 3, "disagree": 0}, "on_each_pair's_order": {"agree": 3, "disagree": 0}, "mean_difference": -0.29, "mean_absolute_difference_as_percent_of_the_mean_size": 19.4, "mean_absolute_difference_in_changes_between_members_as_percent_of_their_mean_size": 12.9}, "RPBE against r²SCAN+rVV10": {"on_each_member's_sign": {"agree": 3, "disagree": 0}, "on_each_pair's_order": {"agree": 3, "disagree": 0}, "mean_difference": -0.177, "mean_absolute_difference_as_percent_of_the_mean_size": 11.8, "mean_absolute_difference_in_changes_between_members_as_percent_of_their_mean_size": 8.2}, "TASK against r²SCAN+rVV10": {"on_each_member's_sign": {"agree": 3, "disagree": 0}, "on_each_pair's_order": {"agree": 3, "disagree": 0}, "mean_difference": 0.303, "mean_absolute_difference_as_percent_of_the_mean_size": 20.3, "mean_absolute_difference_in_changes_between_members_as_percent_of_their_mean_size": 12.9}}}, {"quantity": "the upward polarisation in the film's middle, as a share of the bulk's at the same strain, after relaxing from the upward state", "methods_and_checks": ["Each is a shorted, periodic stack at 0 K, relaxed in r²SCAN+rVV10 in VASP from one domain, with interfaces that the learned potential PET-MAD proposed. The other methods are single points on that structure. The electrodes are strained onto the film, by amounts and in cells that can differ between members. An alloy is one ordered arrangement. A stack with an electrode of pure Fe, Co or Ni has collinear spin, and any other has no spin, even if it's magnetic. The barriers' changes on switching also miss our mark. Eight are a mean of 0.7 eV (130%) from measured ones, which is worse than guessing no change. SrRuO₃'s screening length on BaTiO₃ is 2.1 and 3.4 times two measured ones. An electrode twice as thick moved two stacks' changes by 0.05 eV (14 and 10%). Faces of nearly the same energy can have very different barriers, and the search can miss a lower one. Between HfO₂, Hf₀.₅Zr₀.₅O₂ and ZrO₂ on one electrode, beyond the usual shift between those films, 30% of the barriers differed by over 0.25 eV (14% of their mean), and the worst by 2.5 eV, which can reverse the change on switching. So such a difference may come from the face that was found, and not from the film or electrode."], "members": [{"member": "Mo(110)", "note": "Its cell has 78 Å², with an electrode strained by up to 2%.", "r²SCAN+rVV10": 1.02}, {"member": "Ti-ended TiN(111)", "note": "Its cell has 78 Å², with an electrode strained by up to 0%.", "r²SCAN+rVV10": 0.99}, {"member": "W(110)", "note": "Its cell has 78 Å², with an electrode strained by up to 1%.", "r²SCAN+rVV10": 1.05}]}, {"quantity": "the top electrode's electron barrier with the polarisation pointing away from it, less that with it pointing towards it, in eV", "methods_and_checks": ["Each is a shorted, periodic stack at 0 K, relaxed in r²SCAN+rVV10 in VASP from one domain, with interfaces that the learned potential PET-MAD proposed. The other methods are single points on that structure. The electrodes are strained onto the film, by amounts and in cells that can differ between members. An alloy is one ordered arrangement. A stack with an electrode of pure Fe, Co or Ni has collinear spin, and any other has no spin, even if it's magnetic. A barrier is the distance from the Fermi level to the film's band edge, extrapolated to its outermost cations along the straight line of the electrostatic potential at its middle's atoms, whose slope is the field. In a polar (001) fluorite that line is fitted with a tail from each face, which falls to 31% a plane, so its field is the one that the middle would have without the faces' distortions. A cubic electrode on a perovskite starts from one registry in both polarities, and otherwise each polarity has its own lowest interfaces. A change in their bonding can outweigh the imperfect screening, and reverse the sign. The barriers' changes on switching also miss our mark. Eight are a mean of 0.7 eV (130%) from measured ones, which is worse than guessing no change. SrRuO₃'s screening length on BaTiO₃ is 2.1 and 3.4 times two measured ones. An electrode twice as thick moved two stacks' changes by 0.05 eV (14 and 10%). Faces of nearly the same energy can have very different barriers, and the search can miss a lower one. Between HfO₂, Hf₀.₅Zr₀.₅O₂ and ZrO₂ on one electrode, beyond the usual shift between those films, 30% of the barriers differed by over 0.25 eV (14% of their mean), and the worst by 2.5 eV, which can reverse the change on switching. So such a difference may come from the face that was found, and not from the film or electrode."], "members": [{"member": "Mo(110)", "note": "Its cell has 78 Å², with an electrode strained by up to 2%.", "r²SCAN+rVV10": -0.17, "PBEsol": -0.17, "LDA": -0.18, "RPBE": -0.18, "TASK": -0.17}, {"member": "Ti-ended TiN(111)", "note": "Its cell has 78 Å², with an electrode strained by up to 0%.", "r²SCAN+rVV10": -0.01, "PBEsol": -0.05, "LDA": -0.05, "RPBE": -0.03, "TASK": 0.02}, {"member": "W(110)", "note": "Its cell has 78 Å², with an electrode strained by up to 1%.", "r²SCAN+rVV10": -0.4, "PBEsol": -0.37, "LDA": -0.36, "RPBE": -0.38, "TASK": -0.43}], "agreement": {"margin": 0.05, "all methods": {"on_each_member's_sign": {"agree": 2, "disagree": 0, "too_close_to_tell": 1}, "on_each_pair's_order": {"agree": 3, "disagree": 0}}, "PBEsol against r²SCAN+rVV10": {"on_each_member's_sign": {"agree": 2, "disagree": 0, "too_close_to_tell": 1}, "on_each_pair's_order": {"agree": 3, "disagree": 0}, "mean_difference": -0.00333, "mean_absolute_difference_as_percent_of_the_mean_size": 12.1, "mean_absolute_difference_in_changes_between_members_as_percent_of_their_mean_size": 17.9}, "LDA against r²SCAN+rVV10": {"on_each_member's_sign": {"agree": 2, "disagree": 0, "too_close_to_tell": 1}, "on_each_pair's_order": {"agree": 3, "disagree": 0}, "mean_difference": -0.00333, "mean_absolute_difference_as_percent_of_the_mean_size": 15.5, "mean_absolute_difference_in_changes_between_members_as_percent_of_their_mean_size": 20.5}, "RPBE against r²SCAN+rVV10": {"on_each_member's_sign": {"agree": 2, "disagree": 0, "too_close_to_tell": 1}, "on_each_pair's_order": {"agree": 3, "disagree": 0}, "mean_difference": -0.00333, "mean_absolute_difference_as_percent_of_the_mean_size": 8.6, "mean_absolute_difference_in_changes_between_members_as_percent_of_their_mean_size": 10.3}, "TASK against r²SCAN+rVV10": {"on_each_member's_sign": {"agree": 2, "disagree": 0, "too_close_to_tell": 1}, "on_each_pair's_order": {"agree": 3, "disagree": 0}, "mean_difference": 0.0, "mean_absolute_difference_as_percent_of_the_mean_size": 10.3, "mean_absolute_difference_in_changes_between_members_as_percent_of_their_mean_size": 15.4}}}, {"quantity": "the top electrode's effective screening length, in Å", "methods_and_checks": ["Each is a shorted, periodic stack at 0 K, relaxed in r²SCAN+rVV10 in VASP from one domain, with interfaces that the learned potential PET-MAD proposed. The other methods are single points on that structure. The electrodes are strained onto the film, by amounts and in cells that can differ between members. An alloy is one ordered arrangement. A stack with an electrode of pure Fe, Co or Ni has collinear spin, and any other has no spin, even if it's magnetic. A barrier is the distance from the Fermi level to the film's band edge, extrapolated to its outermost cations along the straight line of the electrostatic potential at its middle's atoms, whose slope is the field. In a polar (001) fluorite that line is fitted with a tail from each face, which falls to 31% a plane, so its field is the one that the middle would have without the faces' distortions. The effective screening length is ε₀ times the barrier's change on switching, over the displacement field's. A cubic electrode on a perovskite starts from one registry in both polarities, and otherwise each polarity has its own lowest interfaces. A change in their bonding can outweigh the imperfect screening, and reverse the sign. The barriers' changes on switching also miss our mark. Eight are a mean of 0.7 eV (130%) from measured ones, which is worse than guessing no change. SrRuO₃'s screening length on BaTiO₃ is 2.1 and 3.4 times two measured ones. An electrode twice as thick moved two stacks' changes by 0.05 eV (14 and 10%). Faces of nearly the same energy can have very different barriers, and the search can miss a lower one. Between HfO₂, Hf₀.₅Zr₀.₅O₂ and ZrO₂ on one electrode, beyond the usual shift between those films, 30% of the barriers differed by over 0.25 eV (14% of their mean), and the worst by 2.5 eV, which can reverse the change on switching. So such a difference may come from the face that was found, and not from the film or electrode."], "members": [{"member": "Mo(110)", "note": "Its cell has 78 Å², with an electrode strained by up to 2%.", "r²SCAN+rVV10": -0.013}, {"member": "Ti-ended TiN(111)", "note": "Its cell has 78 Å², with an electrode strained by up to 0%.", "r²SCAN+rVV10": -0.001}, {"member": "W(110)", "note": "Its cell has 78 Å², with an electrode strained by up to 1%.", "r²SCAN+rVV10": -0.029}]}, {"quantity": "the field along the polarisation, in MV/cm", "methods_and_checks": ["Each is a shorted, periodic stack at 0 K, relaxed in r²SCAN+rVV10 in VASP from one domain, with interfaces that the learned potential PET-MAD proposed. The other methods are single points on that structure. The electrodes are strained onto the film, by amounts and in cells that can differ between members. An alloy is one ordered arrangement. A stack with an electrode of pure Fe, Co or Ni has collinear spin, and any other has no spin, even if it's magnetic. A barrier is the distance from the Fermi level to the film's band edge, extrapolated to its outermost cations along the straight line of the electrostatic potential at its middle's atoms, whose slope is the field. In a polar (001) fluorite that line is fitted with a tail from each face, which falls to 31% a plane, so its field is the one that the middle would have without the faces' distortions. A cubic electrode on a perovskite starts from one registry in both polarities, and otherwise each polarity has its own lowest interfaces. A change in their bonding can outweigh the imperfect screening, and reverse the sign. The barriers' changes on switching also miss our mark. Eight are a mean of 0.7 eV (130%) from measured ones, which is worse than guessing no change. SrRuO₃'s screening length on BaTiO₃ is 2.1 and 3.4 times two measured ones. An electrode twice as thick moved two stacks' changes by 0.05 eV (14 and 10%). Faces of nearly the same energy can have very different barriers, and the search can miss a lower one. Between HfO₂, Hf₀.₅Zr₀.₅O₂ and ZrO₂ on one electrode, beyond the usual shift between those films, 30% of the barriers differed by over 0.25 eV (14% of their mean), and the worst by 2.5 eV, which can reverse the change on switching. So such a difference may come from the face that was found, and not from the film or electrode."], "members": [{"member": "Mo(110)", "note": "Its cell has 78 Å², with an electrode strained by up to 2%.", "r²SCAN+rVV10": 0.96, "PBEsol": 0.97, "LDA": 0.99, "RPBE": 0.99, "TASK": 0.98}, {"member": "Ti-ended TiN(111)", "note": "Its cell has 78 Å², with an electrode strained by up to 0%.", "r²SCAN+rVV10": 0.05, "PBEsol": 0.26, "LDA": 0.29, "RPBE": 0.19, "TASK": -0.14}, {"member": "W(110)", "note": "Its cell has 78 Å², with an electrode strained by up to 1%.", "r²SCAN+rVV10": 2.25, "PBEsol": 2.07, "LDA": 2.04, "RPBE": 2.14, "TASK": 2.43}], "agreement": {"margin": 0.3, "all methods": {"on_each_member's_sign": {"agree": 2, "disagree": 0, "too_close_to_tell": 1}, "on_each_pair's_order": {"agree": 3, "disagree": 0}}, "PBEsol against r²SCAN+rVV10": {"on_each_member's_sign": {"agree": 2, "disagree": 0, "too_close_to_tell": 1}, "on_each_pair's_order": {"agree": 3, "disagree": 0}, "mean_difference": 0.0133, "mean_absolute_difference_as_percent_of_the_mean_size": 12.3, "mean_absolute_difference_in_changes_between_members_as_percent_of_their_mean_size": 17.7}, "LDA against r²SCAN+rVV10": {"on_each_member's_sign": {"agree": 2, "disagree": 0, "too_close_to_tell": 1}, "on_each_pair's_order": {"agree": 3, "disagree": 0}, "mean_difference": 0.02, "mean_absolute_difference_as_percent_of_the_mean_size": 14.7, "mean_absolute_difference_in_changes_between_members_as_percent_of_their_mean_size": 20.5}, "RPBE against r²SCAN+rVV10": {"on_each_member's_sign": {"agree": 2, "disagree": 0, "too_close_to_tell": 1}, "on_each_pair's_order": {"agree": 3, "disagree": 0}, "mean_difference": 0.02, "mean_absolute_difference_as_percent_of_the_mean_size": 8.6, "mean_absolute_difference_in_changes_between_members_as_percent_of_their_mean_size": 11.4}, "TASK against r²SCAN+rVV10": {"on_each_member's_sign": {"agree": 2, "disagree": 0, "too_close_to_tell": 1}, "on_each_pair's_order": {"agree": 3, "disagree": 0}, "mean_difference": 0.00333, "mean_absolute_difference_as_percent_of_the_mean_size": 12.0, "mean_absolute_difference_in_changes_between_members_as_percent_of_their_mean_size": 16.8}}}]}